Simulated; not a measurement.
{"formula": "LaBi2O4Te", "space_group": "P4/mmm", "property": "optical response and colour of a metal", "method": {"name": "r²SCAN", "program": "dft", "known_error": "In our tests on 21 metals, its reflectance near 633 nm missed the measured one by 4 percentage points in the median, but by 19 to 28 in copper, TiN and AuAl₂, and in an earlier test by 38 in VN."}, "notes": ["The spectrum is that of independent particles, without local fields or spin–orbit coupling. The free electrons' damping isn't calculated, but taken as 0.1 eV. The transitions between bands are smeared by 0.1 eV, and their lifetimes, which would smooth peaks and dips, are left out.", "A reflectance is a flat surface's at normal incidence, and the colour is that of its mirror reflection in daylight. They and ε are means over polarisations. The film is free-standing and has that mean ε, and the sunlight is AM1.5G. The sphere is far smaller than the wavelength, and a value for a range is a mean over photon energy. The dip is the lowest clear local minimum from 390 to 750 nm, and its place is only rough.", "r²SCAN misplaces the f levels of La, so the transitions from or to them are unreliable.", "The lowest plasmon is taken as the first energy at which ε₁ rises through zero with an ε₂ under 2, or under 5 if that zero is sharp. The strongest peak of energy loss can lie far higher. Over 8 eV ε₁ often grazes zero, so the plasmon can be many eV wide, and another zero could have counted. Its energy hasn't been tested against measurement."], "structure": {"cell": {"a": 3.946, "c": 10.306}, "sites": [["La", "1a", 0, 0, 0], ["Bi", "2h", 0.5, 0.5, 0.2517], ["O", "4i", 0, 0.5, 0.1479], ["Te", "1b", 0, 0, 0.5]], "relaxed_in": "r²SCAN", "starting_structure": "a calculated one from the Alexandria database"}, "values": {"unscreened_plasma_energy_of_free_electrons_eV": 2.94, "least_unscreened_plasma_energy_over_polarisations_eV": 0.2, "polarisation_of_plasmon_and_onset": "across c", "lowest_plasmon_eV": 9.06, "interband_onset_eV": null, "reflectance_percent": {"450 nm": 23, "550 nm": 16, "633 nm": 12, "650 nm": 11}, "permittivity_at_633_nm": {"ε1": 4.2, "ε2": 0.74}, "dip_in_reflectance": {"wavelength_nm": 670, "reflectance_percent": 11}, "interband_ε2": {"0.5 eV": 1.0, "0.75 eV": 1.2, "1 eV": 2.3, "1.25 eV": 2.3, "1.5 eV": 1.3, "2 eV": 0.6, "3 eV": 2.9, "5 eV": 12}, "colour_CIELAB": {"L*": 46, "a*": -2, "b*": -14, "C*": 14}, "sunlight_absorbed_by_an_opaque_piece_percent": 71, "daylight_through_a_10_nm_film_percent": 87, "width_of_hyperbolic_range_eV": 0.75, "absorption_of_a_small_sphere_in_water_um2_per_um3": {"400 to 700 nm": 3.5, "700 to 1350 nm": 17}, "mean_interband_ε2_from_800_to_2500_nm": 1.7}, "ground_state": {"method": "r²SCAN", "program": "dft", "energy_above_hull_meV_per_atom": 37, "magnetic_order": "none"}, "notes_on_the_results": {"notes": ["The free electrons' plasma energy is 2.94 eV (3.6 across c and 0.2 along c). The plasmon is given for light polarised across c, where the crystal conducts best. That polarisation's ε₁ first rises through zero at 1.58 eV, but with an ε₂ of 2.0 that is too damped to count as a plasmon. With such a loss a zero counts only if its width is under a fifth of its energy, and this one's width is 0.58 eV. The lowest zero that is sharp, or has little loss, is the plasmon at 9.06 eV.", "Up to 8 eV, the mean ε₂ of the transitions between bands has local peaks of 2.6 at 1.1 eV and 12 at 5.0 eV. For light polarised across c, the ε₂ of the transitions between bands is already over 1 at 0.3 eV, the lowest energy that is looked at, so no onset is given. But it falls under 1 higher up. Counting only energies below 5 eV, it stays there longest from 1.83 eV, and that stretch ends at 2.90 eV. A clear window, in which it stays under 1 just above the plasmon, is looked for only where the plasmon lies under 5 eV.", "At 633 nm, by axis, ε is 2.4 + 0.94i across c and 7.9 + 0.35i along c. Depending on the polarisation, it reflects 6% across c and 23% along c, a contrast of 16 points by the unrounded values.", "Between 0.5 and 5 eV, a small sphere of it in water absorbs with its most prominent peak at 1.35 eV, where its cross-section for each volume is 25 μm² per μm³ and ε is −2.0 + 3.2i for the polarisation that absorbs most. The sphere's plasmon needs ε₁ near −3.5 and a small ε₂.", "From 0.3 eV, the lowest energy that is looked at, to 1.05 eV the crystal is hyperbolic: ε₁ is negative for one polarisation and positive for another, and in both larger in size than ε₂. The loss matters least at 0.57 eV, where ε is −33 + 8.1i across c and 6.9 + 0.09i along c. Its upper end is set by the negative ε₁, and just beyond it ε is −4.5 + 4.5i across c."]}, "run_times": {"this_property": ["r²SCAN single point with independent-particle optics (8 atoms, 384 k-points, 192-point k-mesh for the optics, 100 bands, k·p interpolation between the k-points): 45 s on 4 vCPUs (AMD EPYC)."]}}